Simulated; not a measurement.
{"material": "amorphous SiO₂/largely crystalline HfO₂ with an oxide layer of Pa, at 3.6×10¹⁴ cations/cm²", "family": "thinner and thicker dipole layers between amorphous silica and largely crystalline hafnia", "design": {"dopant": "Pa", "codopant": null, "share": 50, "cations": 4}, "added_cations_1e14_per_cm2": {"Pa": 3.63}, "method": "Learned potentials made this structure. NEP89 quenched the two films, and PET-MAD relaxed them, and then, with every mass set to 25 u, melted the middle of the stack at 5000 K, held it at 3200 K for 4.5 ps, cooled it to 1400 K in 9 ps and then to 100 K, and relaxed it. r²SCAN at 500 eV (PAW, Γ point, dipole correction) then relaxed it for up to 12 steps, towards 0.12 eV/Å. Atoms tagged 0 stayed where the potentials put them, and those tagged 2 moved as one body. The undoped stacks' and crystalline oxides' values were calculated beforehand in the DFT code, with the same PAW files. A threshold shift is the vacuum step of a blank, which is the same stack with a layer of HfO₂, less this stack's. The blank's layer has as many cations as this one. What HSE06 adds to the blank is taken from a blank with eight. No cell was tested for whether bonds still join the silica to the hafnia.", "check_against_measurements": "At this dose the method failed its check. With La, Al and Y, mean shifts from the blank were 0.165 V off, where predicting no shift gives 0.166, though the three came out in the measured order. From the stack with no layer, which wasn't the check's zero, they were 0.05 V off. The measured values were interpolated or scaled from other doses, and the other elements and quantities are unchecked at this one. No measured shift was compared for Pa.", "limits": "There is no silicon channel, gate metal or fixed charge, and the layer was put at the interface by hand. The potentials have no explicit long-range electrostatics. PET-MAD's energies favour large dipoles more than r²SCAN's do, so it probably exaggerates differences between layers. The slab's free faces can set its gap. The melt's height is fixed by an assumed volume for each oxide, which the added thickness mostly repeats.", "note": "This is one small glass. Its step scatters from glass to glass by 0.6 to 1.2 V, depending on the layer, so only the mean of many is a prediction. A state's shares are as the DFT code divides it among the atoms, and another division would give other shares.", "zero_of_the_shifts": "The blank only adds HfO₂ to HfO₂, which should shift nothing, yet its vacuum step lies 0.21 ± 0.05 V from that of the stack with no layer, for an unknown cause. So the zero of these shifts is unsure by about that much, and those from the blank were mostly more negative than the measured ones.", "threshold_shift_of_all_cells_V": {"mean": -0.233, "standard_error": 0.067, "cells": 126, "mean_from_the_stack_with_no_layer": -0.027}, "r2SCAN": {"vacuum_step_hafnia_less_silica_eV": -1.95, "slab_gap_eV": 3.028, "highest_filled_state_shares": {"O": 0.93, "Si": 0.01, "Hf": 0.02, "Pa": 0.04}, "lowest_empty_state_shares": {"O": 0.11, "Si": 0.0, "Hf": 0.01, "Pa": 0.87}, "threshold_shift_V": 0.761, "largest_force_left_eV_per_angstrom": 0.086, "dopants": {"Pa": {"effective_coordination_number": 5.13, "oxygen_bond_angstrom": 2.185, "share_of_its_oxygens_on_Si": 0.24, "share_of_its_oxygens_on_Hf": 0.81}}, "Si_O_Si_bridges": 43, "oxygens_on_one_Si": 10, "O_O_bonds": 0}, "structure_from_the_learned_potentials": {"cell_angstrom": [10.5, 10.5, 28.0], "elements": "O O Si O O O O O O O Si O O O Si Si O O Si Si O O Si Si O O Si O Si Si O Si Si Si Si Si O Si Si O Si O Si O O O O O Si O O O O O O Si O O O O O O O Si O O Si O O O O O O Hf Hf Hf O O O Hf O O O O O Hf O O O Hf Hf Hf O O O Hf O O O O O Hf O O O O O O O Hf O O O O Hf O Hf O O Hf Hf O O O Hf O O O O O Hf O Hf Hf Hf Hf O Hf O O O Hf O Hf O O Pa Pa O Pa O O O O O O Pa O", "tags": "10100010110100101111011010000011100011111111101011110000100000100001011122112221211122111112122221211212212122121111121221112222222111121112222111111111111111", "positions_angstrom": [[8.788, 5.817, 9.977], [10.096, 2.97, 5.982], [2.3, 10.219, 10.875], [10.276, 7.886, 8.105], [8.275, 9.634, 7.461], [0.673, 5.413, 7.223], [7.792, 3.424, 10.166], [6.567, 9.819, 5.316], [0.929, 6.161, 9.641], [1.963, 0.592, 12.171], [7.968, 6.648, 6.331], [4.798, 4.383, 12.528], [10.433, 0.871, 7.526], [6.603, 4.826, 8.323], [6.289, 6.158, 14.828], [10.237, 1.318, 5.971], [3.239, 9.523, 14.483], [6.968, 0.146, 18.787], [9.324, 2.956, 9.86], [3.325, 3.759, 12.345], [8.426, 7.992, 5.475], [3.319, 2.964, 10.95], [5.53, 5.737, 12.06], [3.906, 7.888, 7.881], [4.351, 6.795, 11.738], [9.047, 0.356, 5.347], [1.273, 0.52, 8.357], [5.052, 3.951, 6.501], [8.095, 9.594, 5.849], [8.754, 8.41, 8.413], [3.035, 2.954, 13.718], [4.257, 8.228, 11.014], [3.29, 2.014, 9.67], [2.573, 0.771, 5.817], [4.541, 2.48, 6.952], [5.128, 10.182, 5.982], [2.78, 8.772, 11.389], [1.143, 5.688, 13.125], [8.75, 10.497, 10.856], [8.695, 9.152, 9.874], [7.398, 4.942, 9.731], [6.574, 6.124, 13.217], [6.198, 10.306, 12.398], [1.813, 1.955, 8.965], [2.201, 4.893, 12.221], [2.347, 10.496, 7.253], [9.395, 1.351, 10.114], [4.578, 6.407, 7.732], [10.279, 5.508, 10.603], [10.487, 6.177, 12.071], [6.316, 5.594, 10.692], [10.335, 3.865, 10.781], [7.896, 7.128, 7.9], [5.435, 1.147, 6.664], [3.135, 2.264, 6.156], [9.962, 4.317, 6.944], [1.821, 6.863, 13.97], [4.354, 2.448, 8.558], [2.32, 7.533, 7.642], [6.473, 6.124, 5.973], [8.878, 5.3, 6.22], [1.109, 0.936, 5.136], [4.286, 8.284, 9.396], [0.96, 6.769, 8.117], [9.624, 3.639, 8.391], [4.681, 8.892, 6.867], [5.628, 5.337, 7.124], [3.566, 0.482, 10.144], [3.78, 10.468, 5.058], [9.564, 10.144, 12.217], [1.031, 0.975, 14.72], [1.183, 10.05, 9.664], [5.731, 5.713, 20.932], [6.986, 2.211, 22.513], [8.484, 3.518, 17.694], [5.837, 1.968, 18.779], [8.454, 5.715, 21.118], [5.732, 2.212, 20.931], [5.694, 0.462, 22.888], [3.215, 7.702, 15.153], [5.692, 7.468, 22.887], [10.339, 9.176, 17.203], [9.004, 1.512, 14.617], [9.894, 3.93, 19.238], [0.439, 3.964, 22.879], [9.571, 7.464, 21.406], [8.063, 9.974, 16.245], [9.579, 7.698, 19.3], [9.029, 4.1, 15.853], [2.953, 0.838, 13.881], [9.59, 6.081, 15.362], [6.988, 9.21, 22.513], [4.484, 0.454, 19.356], [3.207, 2.214, 21.127], [5.735, 9.208, 20.93], [9.569, 3.963, 21.405], [0.44, 0.463, 22.88], [0.321, 4.722, 14.21], [8.456, 9.212, 21.119], [3.097, 5.627, 16.157], [5.344, 9.82, 16.741], [4.318, 7.466, 21.417], [6.918, 2.191, 17.009], [8.136, 7.462, 22.936], [2.881, 3.964, 22.939], [4.471, 7.503, 19.333], [5.693, 3.966, 22.888], [8.39, 5.56, 18.045], [8.134, 3.964, 22.932], [1.731, 9.212, 22.513], [1.917, 3.025, 16.366], [0.439, 7.463, 22.88], [0.293, 6.215, 16.849], [1.903, 4.684, 18.635], [6.574, 5.904, 18.907], [1.844, 0.61, 18.543], [8.527, 9.359, 18.206], [0.482, 5.708, 20.923], [4.451, 1.675, 15.517], [1.732, 5.711, 22.512], [6.988, 5.714, 22.513], [1.59, 7.322, 19.093], [9.731, 0.06, 19.304], [4.997, 5.429, 17.913], [9.57, 0.464, 21.407], [3.204, 9.216, 21.127], [2.88, 0.464, 22.942], [3.205, 5.715, 21.126], [0.479, 2.211, 20.925], [8.136, 0.462, 22.935], [4.32, 0.464, 21.418], [2.997, 8.148, 17.08], [10.488, 5.937, 18.759], [0.927, 9.276, 18.792], [5.378, 9.264, 18.675], [4.321, 3.966, 21.416], [6.871, 3.759, 19.06], [0.069, 2.726, 15.306], [5.774, 4.659, 15.305], [0.481, 9.209, 20.925], [8.452, 2.213, 21.119], [1.733, 2.213, 22.511], [2.879, 7.464, 22.94], [3.148, 6.441, 18.099], [9.802, 8.017, 14.501], [4.091, 2.83, 18.16], [9.593, 10.005, 14.394], [1.54, 2.587, 18.527], [5.106, 0.752, 13.147], [4.012, 3.745, 16.046], [7.668, 6.536, 15.542], [10.144, 2.27, 17.248], [6.982, 7.939, 18.531], [5.111, 7.232, 15.047], [5.47, 9.077, 11.643], [7.231, 0.418, 11.296], [6.357, 0.562, 15.484], [7.14, 9.879, 13.71]]}, "structure_after_r2SCAN": {"cell_angstrom": [10.5, 10.5, 28.0], "elements": "O O Si O O O O O O O Si O O O Si Si O O Si Si O O Si Si O O Si O Si Si O Si Si Si Si Si O Si Si O Si O Si O O O O O Si O O O O O O Si O O O O O O O Si O O Si O O O O O O Hf Hf Hf O O O Hf O O O O O Hf O O O Hf Hf Hf O O O Hf O O O O O Hf O O O O O O O Hf O O O O Hf O Hf O O Hf Hf O O O Hf O O O O O Hf O Hf Hf Hf Hf O Hf O O O Hf O Hf O O Pa Pa O Pa O O O O O O Pa O", "tags": "10100010110100101111011010000011100011111111101011110000100000100001011122112221211122111112122221211212212122121111121221112222222111121112222111111111111111", "positions_angstrom": [[8.777, 5.804, 9.901], [10.096, 2.97, 5.982], [2.248, 10.278, 10.892], [10.276, 7.886, 8.105], [8.275, 9.634, 7.461], [0.673, 5.413, 7.223], [7.774, 3.428, 10.173], [6.567, 9.819, 5.316], [0.926, 6.15, 9.639], [1.806, 0.671, 12.137], [7.968, 6.648, 6.331], [4.687, 4.39, 12.428], [10.433, 0.871, 7.526], [6.603, 4.826, 8.323], [5.97, 6.205, 14.771], [10.237, 1.318, 5.971], [2.927, 9.624, 14.417], [6.44, 0.179, 18.635], [9.3, 2.953, 9.848], [3.178, 3.851, 12.289], [8.426, 7.992, 5.475], [3.136, 3.092, 10.878], [5.443, 5.738, 11.992], [3.906, 7.888, 7.881], [4.274, 6.796, 11.65], [9.047, 0.356, 5.347], [1.273, 0.52, 8.357], [5.052, 3.951, 6.501], [8.095, 9.594, 5.849], [8.754, 8.41, 8.413], [2.851, 3.047, 13.66], [4.183, 8.258, 10.997], [3.244, 2.071, 9.654], [2.573, 0.771, 5.817], [4.541, 2.48, 6.952], [5.128, 10.182, 5.982], [2.734, 8.836, 11.416], [0.924, 5.741, 13.119], [8.667, 10.512, 10.832], [8.662, 9.151, 9.877], [7.386, 4.941, 9.722], [6.43, 6.114, 13.208], [6.105, 10.345, 12.34], [1.791, 1.971, 8.924], [2.089, 5.033, 12.274], [2.347, 10.496, 7.253], [9.345, 1.348, 10.103], [4.578, 6.407, 7.732], [10.244, 5.497, 10.553], [10.32, 6.196, 12.014], [6.326, 5.62, 10.69], [10.314, 3.858, 10.777], [7.896, 7.128, 7.9], [5.435, 1.147, 6.664], [3.135, 2.264, 6.156], [9.962, 4.317, 6.944], [1.48, 6.972, 13.967], [4.354, 2.448, 8.558], [2.32, 7.533, 7.642], [6.473, 6.124, 5.973], [8.878, 5.3, 6.22], [1.109, 0.936, 5.136], [4.236, 8.334, 9.388], [0.96, 6.769, 8.117], [9.624, 3.639, 8.391], [4.681, 8.892, 6.867], [5.628, 5.337, 7.124], [3.528, 0.568, 10.217], [3.78, 10.468, 5.058], [9.414, 10.193, 12.239], [0.707, 1.092, 14.66], [1.174, 10.061, 9.661], [5.211, 5.779, 20.799], [6.466, 2.277, 22.38], [8.015, 3.589, 17.545], [5.363, 2.01, 18.671], [7.934, 5.781, 20.986], [5.212, 2.277, 20.798], [5.174, 0.528, 22.755], [2.928, 7.8, 15.068], [5.172, 7.534, 22.755], [9.862, 9.267, 17.049], [8.668, 1.536, 14.607], [9.438, 3.979, 19.111], [-0.081, 4.029, 22.747], [9.05, 7.529, 21.273], [7.613, 10.033, 16.148], [9.078, 7.772, 19.159], [8.603, 4.167, 15.7], [2.578, 0.961, 13.926], [9.189, 6.15, 15.186], [6.468, 9.276, 22.38], [3.989, 0.493, 19.216], [2.686, 2.28, 20.994], [5.214, 9.274, 20.797], [9.048, 4.029, 21.272], [-0.08, 0.528, 22.748], [0.053, 4.747, 14.143], [7.936, 9.278, 20.986], [2.705, 5.708, 16.055], [4.94, 9.876, 16.568], [3.798, 7.532, 21.285], [6.448, 2.285, 16.895], [7.615, 7.527, 22.803], [2.36, 4.029, 22.807], [3.972, 7.537, 19.234], [5.172, 4.031, 22.755], [7.917, 5.598, 17.968], [7.613, 4.029, 22.799], [1.211, 9.278, 22.38], [1.51, 3.114, 16.318], [-0.082, 7.529, 22.748], [-0.18, 6.276, 16.713], [1.418, 4.779, 18.533], [6.098, 5.939, 18.81], [1.328, 0.69, 18.477], [7.989, 9.402, 18.074], [-0.038, 5.773, 20.791], [4.069, 1.735, 15.468], [1.212, 5.777, 22.379], [6.467, 5.779, 22.38], [1.09, 7.43, 18.9], [9.194, 0.119, 19.169], [4.508, 5.433, 17.834], [9.049, 0.53, 21.274], [2.684, 9.282, 20.994], [2.36, 0.53, 22.81], [2.684, 5.781, 20.993], [-0.041, 2.277, 20.792], [7.615, 0.528, 22.802], [3.8, 0.53, 21.286], [2.772, 8.24, 17.008], [10.004, 6.009, 18.625], [0.387, 9.378, 18.682], [4.815, 9.292, 18.484], [3.8, 4.032, 21.283], [6.411, 3.804, 18.96], [-0.316, 2.824, 15.21], [5.371, 4.741, 15.243], [-0.039, 9.274, 20.792], [7.932, 2.278, 20.986], [1.213, 2.279, 22.379], [2.358, 7.529, 22.808], [2.673, 6.503, 17.998], [9.406, 8.033, 14.376], [3.613, 2.901, 18.094], [9.259, 10.032, 14.398], [1.027, 2.677, 18.457], [5.032, 0.788, 13.147], [3.627, 3.826, 16.022], [7.296, 6.614, 15.566], [9.718, 2.381, 17.152], [6.449, 7.977, 18.402], [4.794, 7.298, 14.848], [5.393, 9.088, 11.643], [7.127, 0.44, 11.223], [5.968, 0.629, 15.343], [7.017, 9.915, 13.658]]}, "run_times": ["melt and quench of 2 cells with the learned potential PET-MAD, 64 runs (158 atoms): 2,570 to 5,644 s each on 4 vCPUs (AMD EPYC, Intel Xeon).", "r²SCAN relaxation, 128 runs (158 atoms): 248 to 4,506 s each on 16 vCPUs (AMD EPYC, Intel Xeon).", "HSE06 single point, 4 runs (158 atoms): 393 to 903 s each on 16 vCPUs (AMD EPYC, Intel Xeon)."]}